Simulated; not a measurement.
{"formula": "InSbS3", "space_group": "Pnma", "property": "point defect", "of": {"defect": "N on S's site", "site": ["S", "4c", 0.3094, 0.25, 0.2082]}, "method": {"name": "HSE06 supercell at one k-point, with the atoms relaxed from where r²SCAN+rVV10 left them after a search in PBEsol, and corrected for its size, with r²SCAN+rVV10's changes of energy in a larger supercell of 120 atoms", "program": "VASP 6.6.1, with our DFT code for the band gap and the permittivities, and pydefect 0.10.1 for the correction", "known_error": "Only two deep acceptors' levels were checked, which were 0.06 and 0.13 eV deeper than measured; those tests had no larger supercell and no relaxation in the hybrid."}, "notes": ["Charges from +3 to −1 were calculated, in a supercell of 60 atoms whose images lie 10.1 Å apart. There, at one mean-value k-point, away from Γ, VASP relaxed 94 defect structures with PBEsol, and then, with r²SCAN+rVV10, the best at each charge that the defect held. A relaxation stops, often at its first step in the second functional, once it is predicted to gain under 4 meV more in the first or 8 meV in the second, and that gain is counted. One that runs out of steps may have up to 50 meV left. The size correction (after Kumagai and Oba) uses a static permittivity of 16 to 37 by axis. Each of three sites of S had its own search through the charges. The numbers here are for the site S3, on which the defect costs least in r²SCAN+rVV10, to within 0.05 eV, at a charge of +3.", "VASP then relaxed the perfect cell and six of the defect's structures in HSE06, on the same lattice but without dispersion forces. The perfect cell's atoms moved by up to 0.05 Å, which gained 0.19 eV, and the defect's structures were given the same moves beforehand. The valence-band top is the perfect cell's highest level, moved by r²SCAN's step from its k-point to the true top. The gap of 2.15 eV is HSE06's by our DFT code on r²SCAN's structure, plus the 0.01 eV by which relaxing widened it at the cell's k-point. These values leave out spin–orbit coupling, which narrows the ground state's gap by 0.03 eV.", "Only the nearest neighbours are listed, so longer bonds may be left out. An element's sites are numbered in the order in which the structure lists them.", "The remaining notes are on the crystal's structure and ground state.", "The gap in r²SCAN+rVV10 is typically 20 to 30% too narrow, by our tests."], "caution": "Some of these results are doubtful; see the notes after them.", "structure": {"cell": {"a": 9.325, "b": 3.824, "c": 13.277}, "sites": [["In", "4c", 0.1526, 0.25, 0.0438], ["Sb", "4c", 0.0268, 0.25, 0.6505], ["S", "4c", 0.001, 0.25, 0.8833], ["S", "4c", 0.1587, 0.25, 0.484], ["S", "4c", 0.3094, 0.25, 0.2082]], "relaxed_in": "r²SCAN+rVV10", "starting_structure": "a calculated one from the Materials Project"}, "values": {"host_band_gap_eV": 2.15, "stable_charges": [3, -1], "transition_levels": [{"charges": "+3/-1", "above_valence_band_eV": 0.81, "below_conduction_band_eV": 1.33}]}, "ground_state": {"method": "r²SCAN+rVV10", "program": "our DFT code", "energy_above_hull_meV_per_atom": 0, "magnetic_order": "none"}, "notes_on_the_results": {"notes": ["With r²SCAN+rVV10, VASP also relaxed the states that are stable or nearly so in a larger supercell, of 120 atoms whose images lie 14.8 Å apart, and corrected them likewise. That changed their energies by +0.03 eV at +3, 0.00 eV at +2, −0.08 eV at +1, −0.04 eV at 0 and −0.07 eV at −1. HSE06 wasn't run in that cell, and its energies at those charges are given the same changes.", "As the Fermi level rises through the gap, the defect's charge goes from +3 to −1. (+3/−1) lies 0.81 eV above the valence-band top and 1.33 eV below the conduction-band bottom. It takes more than one electron at once (negative U), and there the charge +2 lies 0.53 eV higher, +1 lies 0.22 eV higher and 0 lies 0.42 eV higher.", "Counting from the valence-band top, the study from r²SCAN+rVV10's energies, in HSE06's gap of 2.14 eV on r²SCAN's structure, has (+3/−1) at 0.74 eV.", "At a charge of −1, it has 2 Sb at 2.05 Å and 1 In at 2.19 Å, where S had 2 Sb at 2.54 Å and 1 In at 2.62 Å, and lies 0.6 Å off the site. At a charge of +3, it has 1 S at 1.71 Å, 2 Sb at 2.20 to 2.27 Å and 1 In at 2.34 Å, where S had 2 Sb at 2.54 Å and 1 In at 2.62 Å, and lies 0.6 Å off the site, and one S atom has moved 2.8 Å towards the defect's site.", "At a charge of +1 it can rearrange, but the best such structure that was found misses being stable by 0.22 eV where it comes nearest: it has 1 S at 1.79 Å, 2 Sb at 2.13 to 2.29 Å and 1 In at 2.25 Å, where S had 2 Sb at 2.54 Å and 1 In at 2.62 Å, and lies 1.5 Å off the site, and one Sb atom has moved 0.9 Å off its site.", "The defect's own relaxation in HSE06 gained 0.08 eV at +3, 0.07 eV at +2, 0.07 eV at +1, 0.03 eV at 0 and 0.02 eV at −1.", "The following capture's numbers are only for information, and aren't settled, since one of its two states isn't counted as stable. At a charge of 0 the defect can capture an electron from the conduction-band bottom, which frees 1.76 eV. The atoms then move, by 4.0 amu^½ Å in mass-weighted distance, and give 0.59 eV to phonons, so the emission peaks at 1.17 eV. Of that relaxation, 0.13 eV is the correction for the cell's size, mostly for the ions' polarisation beyond it. The motion and its forces are only those within the cell. By the forces that set off that motion, the phonons' mean energy is 27 meV, and so the Huang–Rhys factor is 22. That makes the band 0.30 eV wide at half its height in the cold, and 0.43 eV at 300 K. The two states' parabolas cross 0.58 eV up, which is the classical barrier to capture without light. Any error in HSE06's gap passes into these energies. This capture is at the level (0/−1), 0.39 eV above the valence-band top and 1.76 eV below the conduction-band bottom. That isn't among the levels above, since the state at a charge of 0 misses being stable by 0.42 eV where it comes nearest. In that state, with one unpaired electron and 68% of the atoms' spin on one N, it has 2 Sb at 2.13 Å and 1 In at 2.27 Å, where S had 2 Sb at 2.54 Å and 1 In at 2.62 Å, and lies 0.8 Å off the site.", "At a charge of +3 at least one starting structure didn't settle, or rearranged the whole cell, and is left out.", "The levels on the other sites are only for information, and are from r²SCAN+rVV10's energies in the first supercell, counted from HSE06's valence-band top. On S1 it costs 0.08 eV more in mid-gap, and has (+3/−1) unsettled at 0.67 eV. On S2 it costs 0.44 eV more in mid-gap, and has (+3/+2) at 0.61 eV; (+2/+1) at 0.62 eV; (+1/−1) unsettled at 0.71 eV. So a lower state on another site may have been missed.", "The remaining notes are on the crystal's structure and ground state.", "Learned potentials relaxed some other structures of this formula and put them higher, and DFT didn't calculate them, so one may still be lower."]}, "run_times": {"this_property": ["Our DFT code, r²SCAN single point, 2 runs (20 atoms): 11 s (20 k-points) and 27 s (84 k-points) on 4 vCPUs (AMD EPYC).", "Our DFT code, r²SCAN single point with band energies, 2 runs (20 atoms, 20 k-points): 8 s (bands at 24 k-points) and 14 s (bands at 67 k-points) on 16 vCPUs (AMD EPYC).", "Our DFT code, r²SCAN single point with band energies (20 atoms, 48 k-points, bands at 4 k-points): 20 s on 4 vCPUs (AMD EPYC).", "Our DFT code, HSE06 single point with band energies (20 atoms, 24 k-points, bands at 7 k-points): 4.7 min on 16 vCPUs (AMD EPYC).", "Our DFT code, r²SCAN DFPT Γ-point phonons, permittivity and Born charges with their ground state (20 atoms, 36 k-points, further k-points of its own for the field's response): 95 s on 16 vCPUs (AMD EPYC).", "pydefect, finite-size charge corrections, 125 runs: 2 to 5 s each on 4 vCPUs, summing to 5.6 min.", "Its runs, timed or not, include those on the perfect crystal, and the semilocal search for the defect's structures."]}}